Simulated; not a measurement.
{"formula": "CaLaAgTe3", "space_group": "P2_1/m", "property": "point defect", "of": {"defect": "Te vacancy", "site": ["Te", "2e", 0.7459, 0.25, 0.9963]}, "method": {"name": "DD-RSH-CAM supercell at one k-point, with the atoms held where r²SCAN+rVV10 left them after a search in PBEsol, and corrected for its size", "program": "VASP 6.6.1, with our DFT code for the band gap and the permittivities, and pydefect 0.10.1 for the correction", "known_error": "Seven anion vacancies' levels were 0.2 eV from measured ones on average."}, "notes": ["The remaining notes are on the crystal's structure and ground state.", "r²SCAN+rVV10 puts Cu's and Ag's filled d levels too high, so such a compound's gap is typically 0.6 to 1.1 eV too narrow, and can close.", "With spin–orbit coupling a gap in r²SCAN+rVV10 is usually too narrow, so it needn't be nearer the real one than the gap without."], "caution": "Some of these results are doubtful; see the notes after them.", "structure": {"cell": {"a": 8.944, "b": 4.37, "c": 9.805, "beta": 102.97}, "sites": [["Ag", "2e", 0.0803, 0.25, 0.0794], ["Ca", "2e", 0.6685, 0.25, 0.6651], ["La", "2e", 0.1865, 0.25, 0.7419], ["Te", "2e", 0.0867, 0.25, 0.3697], ["Te", "2e", 0.5815, 0.25, 0.3374], ["Te", "2e", 0.7459, 0.25, 0.9963]], "relaxed_in": "r²SCAN+rVV10", "starting_structure": "a calculated one from the Alexandria database"}, "values": {"host_band_gap_eV": 1.38, "stable_charges": [2, 1, 0], "further_charges_may_be_stable": true, "transition_levels": [{"charges": "+2/+1", "above_valence_band_eV": 0.68, "below_conduction_band_eV": 0.69}, {"charges": "+1/0", "above_valence_band_eV": 0.78, "below_conduction_band_eV": 0.6}]}, "ground_state": {"method": "r²SCAN+rVV10", "program": "our DFT code", "energy_above_hull_meV_per_atom": 21, "magnetic_order": "none"}, "notes_on_the_results": {"notes": ["Charges from +2 to 0 were calculated, in a supercell of 48 atoms whose images lie 11.7 Å apart. There, at one mean-value k-point, away from Γ, VASP relaxed eight defect structures with PBEsol, and then, with r²SCAN+rVV10, the best at each charge that the defect held. A relaxation stops, often at its first step in the second functional, once it is predicted to gain under 4 meV more in the first or 8 meV in the second, and that gain is counted. One that runs out of steps may have up to 50 meV left. The size correction (after Kumagai and Oba) uses a static permittivity of 12.6 to 17.5 by axis. Of three sites it is on the one that is lowest at a charge of +2, by 0.02 and 0.29 eV in PBEsol. Its other charges were started only there, and on another site its levels may differ.", "VASP then ran DD-RSH-CAM on three of the defect's structures and on the perfect cell, with the atoms held. Those are the states that were stable in r²SCAN or might become so, and the hybrid hasn't tested any other charge. The valence-band top is the perfect cell's highest level, moved by r²SCAN's step from its k-point to the true top, and the gap of 1.4 eV is DD-RSH-CAM's by our DFT code. These values leave out spin–orbit coupling, which narrows the ground state's gap by 0.20 eV. DD-RSH-CAM's share of exact exchange falls from 100% at short range to 12% at long range, which is the inverse of the crystal's electronic permittivity, and is half way between at 0.4 Å.", "As the Fermi level rises through the gap, the defect's charge goes from +2 to +1, then 0. (+2/+1) lies 0.68 eV above the valence-band top and 0.69 eV below the conduction-band bottom. (+1/0) lies 0.78 eV above the valence-band top and 0.60 eV below the conduction-band bottom. No negative state was found to be stable in the gap.", "Counting from the valence-band top, the study from r²SCAN+rVV10's energies, in HSE06's gap of 1.3 eV, has (+2/+1) at 0.46 eV; (+1/0) at 0.54 eV. That puts (+2/+1) 0.79 eV and (+1/0) 0.71 eV below HSE06's conduction-band bottom.", "At a charge of +2, its 3 nearest Ag (at first 2.87 to 2.92 Å away) move about 0.2 Å outwards, its nearest Ca (at first 3.16 Å away) moves about 0.2 Å outwards, and its 2 nearest La (at first 3.32 Å away) move about 0.3 Å outwards. At a charge of +1, with one unpaired electron and 65% of the atoms' spin on three Ag, three Te and one La, its 3 nearest Ag (at first 2.87 to 2.92 Å away) move by up to 0.1 Å outwards and 0.2 Å inwards, its nearest Ca (at first 3.16 Å away) moves about 0.05 Å outwards, and its 2 nearest La (at first 3.32 Å away) move about 0.15 Å outwards. At a charge of 0, its 3 nearest Ag (at first 2.87 to 2.92 Å away) move about 0.2 Å inwards, its nearest Ca (at first 3.16 Å away) moves about 0.1 Å inwards, and its 2 nearest La (at first 3.32 Å away) move about 0.05 Å outwards.", "Much of the conduction-band bottom lies on La, whose 4f levels r²SCAN+rVV10 misplaces, so the defect's levels are less sure than usual. No run was made at a negative charge, since the search stops where PBEsol shows no level of the defect's own for more electrons, so such a state isn't ruled out.", "The charge +1 is stable by only 0.05 eV, which is within this method's error, so it may not be stable at all."]}, "run_times": {"this_property": ["Our DFT code, r²SCAN DFPT permittivity and Born charges with their ground state (12 atoms, 72 k-points, further k-points of its own for the field's response): 1.7 min on 16 vCPUs (AMD EPYC).", "Our DFT code, RPA@r²SCAN dielectric matrix at one q-point with its ground state (12 atoms, 2 k-points, 1,558 empty bands, 150 eV screening cutoff): 26 s on 16 vCPUs (AMD EPYC).", "Our DFT code, DD-RSH-CAM single point, 2 runs (12 atoms, 48 k-points): 2.2 to 3.5 min each on 32 vCPUs (Intel Xeon).", "Our DFT code, DD-RSH-CAM's screened stand-in single point with band energies (12 atoms, 48 k-points, bands at 4 k-points): 3.6 min on 32 vCPUs (Intel Xeon).", "Our DFT code, r²SCAN single point, 2 runs (12 atoms): 14 s (24 k-points) and 23 s (100 k-points) on 4 vCPUs (AMD EPYC).", "Our DFT code, r²SCAN single point with band energies, 2 runs (12 atoms, 72 k-points): 11 s (bands at 33 k-points) and 19 s (bands at 124 k-points) on 16 vCPUs (AMD EPYC).", "Our DFT code, r²SCAN single point with band energies, 2 runs (12 atoms): 15 s (48 k-points, bands at 4 k-points) and 20 s (72 k-points, bands at 22 k-points) on 4 vCPUs.", "Our DFT code, HSE06 single point with band energies (12 atoms, 48 k-points, bands at 3 k-points): 2.3 min on 32 vCPUs (Intel Xeon).", "Our DFT code, HSE06 single point (12 atoms, 48 k-points): 97 s on 32 vCPUs (Intel Xeon).", "Our DFT code, r²SCAN DFPT Γ-point phonons, permittivity and Born charges with their ground state (12 atoms, 72 k-points, further k-points of its own for the field's response): 1.9 min on 16 vCPUs (AMD EPYC).", "pydefect, finite-size charge corrections, 10 runs: 2 to 4 s each on 4 vCPUs, summing to 26 s.", "Its runs, timed or not, include those on the perfect crystal, and the semilocal search for the defect's structures."]}}